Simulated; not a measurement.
{"material": "amorphous SiO₂/largely crystalline HfO₂ with an oxide layer of Pr, at 3.6×10¹⁴ cations/cm²", "family": "thinner and thicker dipole layers between amorphous silica and largely crystalline hafnia", "design": {"dopant": "Pr", "codopant": null, "share": 50, "cations": 4}, "added_cations_1e14_per_cm2": {"Pr": 3.63}, "method": "Learned potentials made this structure. NEP89 quenched the two films, and PET-MAD relaxed them, and then, with every mass set to 25 u, melted the middle of the stack at 5000 K, held it at 3200 K for 4.5 ps, cooled it to 1400 K in 9 ps and then to 100 K, and relaxed it. r²SCAN in our DFT code at 500 eV (PAW, Γ point, dipole correction) then relaxed it for up to 12 steps, towards 0.12 eV/Å. Atoms tagged 0 stayed where the potentials put them, and those tagged 2 moved as one body. The undoped stacks' and crystalline oxides' values were calculated beforehand in our DFT code, with the same PAW files. A threshold shift is the vacuum step of a blank, which is the same stack with a layer of HfO₂, less this stack's. The learned potential is poor for open 4f shells, so it melted La in place of Pr, and only the DFT relaxation tells the two apart. There Pr is trivalent, with its 4f electrons held in the core, so their levels are left out of the gap. The blank's layer has as many cations as this one. What HSE06 adds to the blank is taken from a blank with eight. No cell was tested for whether bonds still join the silica to the hafnia.", "check_against_measurements": "At this dose the method failed its check. With La, Al and Y, mean shifts from the blank were 0.165 V off, where predicting no shift gives 0.166, though the three came out in the measured order. From the stack with no layer, which wasn't the check's zero, they were 0.05 V off. The measured values were interpolated or scaled from other doses, and the other elements and quantities are unchecked at this one. No measured shift was compared for Pr.", "limits": "There is no silicon channel, gate metal or fixed charge, and the layer was put at the interface by hand. The potentials have no explicit long-range electrostatics. PET-MAD's energies favour large dipoles more than r²SCAN's do, so it probably exaggerates differences between layers. The slab's free faces can set its gap. The melt's height is fixed by an assumed volume for each oxide, which the added thickness mostly repeats.", "note": "This is one small glass. Its step scatters from glass to glass by 0.6 to 1.2 V, depending on the layer, so only the mean of many is a prediction. A state's shares are as our DFT code divides it among the atoms, and another division would give other shares.", "caution": "Some of these results are doubtful; see the notes after them.", "zero_of_the_shifts": "The blank only adds HfO₂ to HfO₂, which should shift nothing, yet its vacuum step lies 0.21 ± 0.05 V from that of the stack with no layer, for an unknown cause. So the zero of these shifts is unsure by about that much, and those from the blank were mostly more negative than the measured ones.", "threshold_shift_of_all_cells_V": {"mean": -0.309, "standard_error": 0.072, "cells": 127, "mean_from_the_stack_with_no_layer": -0.095}, "r2SCAN": {"vacuum_step_hafnia_less_silica_eV": -2.012, "slab_gap_eV": 4.122, "highest_filled_state_shares": {"Si": 0.03, "O": 0.95, "Hf": 0.0, "Pr": 0.02}, "lowest_empty_state_shares": {"Si": 0.0, "O": 0.4, "Hf": 0.6, "Pr": 0.0}, "threshold_shift_V": 0.674, "largest_force_left_eV_per_angstrom": 0.838, "dopants": {"Pr": {"effective_coordination_number": 5.16, "oxygen_bond_angstrom": 2.419, "share_of_its_oxygens_on_Si": 0.7, "share_of_its_oxygens_on_Hf": 0.5}}, "Si_O_Si_bridges": 39, "oxygens_on_one_Si": 18, "O_O_bonds": 0}, "structure_from_the_learned_potentials": {"cell_angstrom": [10.5, 10.5, 28.0], "elements": "Si O O O O Si Si O O O Si O Si O O Si Si O Si Si O O O O O O O Si O O Si O O O O O O O Si O Si Si O O Si O Si O O O O Si O O O O Si O O O Si O O Si O O Si O O Si Si Si O O O O Hf O O Hf Hf O O O O O Hf O O O O O Hf O O O Hf O O O O O O Hf O O Hf Hf Hf O O O O O Hf O O Hf Hf Hf O O Hf O O Hf O O O O Hf Hf O O Hf O Hf O Hf Hf O Hf Hf O O Pr O O O O Pr Pr O Pr", "tags": "1111101001001000110101010100110100111100100110101001001000011110010110111121112112111211121211222122111121221212211111122222212121221122221222221111111111", "positions_angstrom": [[5.433, 1.288, 15.782], [9.66, 10.038, 14.138], [3.924, 6.119, 9.918], [1.229, 9.672, 12.416], [0.602, 3.842, 15.055], [1.683, 9.349, 5.936], [9.148, 6.97, 9.589], [3.358, 4.165, 8.532], [4.925, 0.256, 5.694], [8.384, 8.261, 10.139], [9.61, 0.079, 6.121], [5.833, 0.377, 8.161], [3.819, 2.082, 11.53], [0.012, 7.313, 8.813], [5.95, 8.423, 5.364], [5.747, 9.278, 8.431], [7.653, 2.06, 9.964], [3.57, 3.46, 12.471], [7.364, 8.308, 6.209], [4.291, 4.587, 13.561], [2.105, 6.207, 7.78], [0.03, 4.035, 12.199], [8.967, 1.576, 5.943], [7.171, 3.895, 15.452], [4.511, 8.769, 7.485], [5.723, 8.82, 9.953], [7.072, 8.589, 7.792], [4.584, 9.181, 5.891], [6.47, 3.153, 10.107], [3.596, 8.173, 15.492], [1.116, 0.447, 8.241], [7.465, 7.103, 17.415], [8.209, 4.13, 6.633], [3.106, 8.949, 5.213], [8.668, 2.751, 13.767], [4.202, 1.089, 14.819], [9.479, 10.168, 11.446], [3.384, 9.54, 10.814], [8.014, 2.541, 6.865], [8.266, 6.064, 8.533], [10.327, 10.409, 12.767], [0.682, 6.831, 7.408], [0.907, 7.991, 6.33], [2.476, 1.248, 11.942], [8.051, 9.628, 10.988], [1.533, 2.036, 8.226], [8.03, 2.573, 15.246], [8.243, 2.182, 8.437], [0.931, 6.444, 12.433], [2.145, 10.183, 7.248], [6.48, 2.259, 6.457], [2.072, 10.316, 11.172], [10.131, 0.107, 7.678], [10.202, 5.732, 6.752], [5.339, 5.338, 16.955], [7.892, 6.78, 6.039], [8.597, 5.654, 6.983], [3.987, 2.076, 7.266], [8.492, 9.428, 5.801], [1.412, 5.127, 10.107], [0.4, 5.407, 11.36], [5.073, 1.183, 11.941], [7.401, 0.443, 10.233], [5.31, 1.259, 6.898], [0.48, 10.253, 5.242], [3.65, 2.163, 9.928], [3.064, 2.584, 8.464], [1.212, 0.024, 9.804], [4.605, 8.483, 13.112], [2.675, 5.5, 9.099], [4.47, 7.456, 14.325], [9.592, 2.738, 12.441], [0.138, 1.534, 12.825], [3.723, 0.087, 19.054], [1.978, 9.23, 20.973], [5.685, 4.865, 12.824], [0.266, 3.831, 16.998], [0.202, 2.456, 18.533], [8.976, 9.23, 20.972], [3.754, 9.228, 17.135], [1.802, 6.398, 18.702], [3.728, 8.904, 22.786], [3.647, 6.094, 13.835], [3.875, 3.876, 14.991], [5.38, 0.063, 16.914], [1.974, 1.257, 20.772], [3.771, 4.038, 17.158], [3.716, 5.478, 19.015], [2.0, 0.025, 17.03], [5.477, 3.978, 20.972], [10.439, 7.627, 18.683], [8.978, 3.982, 20.975], [5.179, 9.681, 11.697], [7.254, 5.298, 19.215], [3.727, 1.211, 22.726], [0.226, 6.463, 22.736], [3.729, 10.342, 21.255], [9.269, 5.224, 16.874], [7.227, 6.462, 22.731], [1.978, 3.981, 20.97], [0.291, 0.032, 19.121], [8.789, 2.476, 11.08], [3.72, 2.703, 18.825], [5.283, 1.32, 18.666], [0.23, 3.652, 22.785], [5.956, 7.142, 14.923], [5.477, 7.757, 22.362], [0.226, 10.344, 21.256], [7.252, 5.815, 15.763], [7.226, 3.652, 22.787], [0.206, 5.118, 19.098], [0.226, 8.905, 22.785], [8.975, 1.258, 20.775], [8.603, 6.668, 14.607], [5.622, 6.43, 18.592], [5.31, 2.498, 16.917], [2.264, 8.136, 17.954], [8.96, 6.258, 18.58], [9.109, 1.118, 18.418], [8.976, 7.758, 22.362], [8.978, 6.509, 20.778], [3.728, 6.461, 22.734], [5.476, 2.506, 22.361], [5.475, 1.257, 20.775], [0.227, 1.211, 22.728], [2.007, 1.438, 18.561], [7.225, 8.903, 22.786], [1.942, 5.228, 17.052], [5.475, 6.505, 20.778], [9.042, 2.357, 16.558], [8.977, 2.506, 22.361], [1.976, 7.759, 22.365], [7.139, 9.28, 12.269], [7.207, 0.755, 19.008], [0.228, 5.096, 21.262], [5.478, 9.228, 20.97], [3.728, 5.095, 21.26], [7.228, 1.21, 22.732], [0.452, 9.138, 17.434], [7.228, 5.094, 21.26], [1.976, 6.509, 20.781], [1.977, 2.506, 22.357], [7.228, 10.344, 21.258], [3.727, 3.652, 22.785], [9.136, 10.094, 17.174], [8.151, 8.909, 15.209], [6.976, 1.28, 15.211], [0.014, 8.122, 15.855], [9.437, 5.924, 10.787], [2.152, 2.655, 16.853], [0.473, 6.262, 14.591], [2.166, 2.142, 14.435], [4.977, 8.195, 18.248], [5.882, 5.275, 10.581]]}, "structure_after_r2SCAN": {"cell_angstrom": [10.5, 10.5, 28.0], "elements": "Si O O O O Si Si O O O Si O Si O O Si Si O Si Si O O O O O O O Si O O Si O O O O O O O Si O Si Si O O Si O Si O O O O Si O O O O Si O O O Si O O Si O O Si O O Si Si Si O O O O Hf O O Hf Hf O O O O O Hf O O O O O Hf O O O Hf O O O O O O Hf O O Hf Hf Hf O O O O O Hf O O Hf Hf Hf O O Hf O O Hf O O O O Hf Hf O O Hf O Hf O Hf Hf O Hf Hf O O Pr O O O O Pr Pr O Pr", "tags": "1111101001001000110101010100110100111100100110101001001000011110010110111121112112111211121211222122111121221212211111122222212121221122221222221111111111", "positions_angstrom": [[5.415, 0.79, 15.475], [9.771, 10.156, 14.196], [3.896, 6.156, 9.922], [1.349, 9.795, 12.514], [0.568, 3.213, 14.849], [1.683, 9.349, 5.936], [9.135, 6.964, 9.574], [3.358, 4.165, 8.532], [4.925, 0.256, 5.694], [8.317, 8.224, 10.116], [9.61, 0.079, 6.121], [5.833, 0.377, 8.161], [3.995, 1.99, 11.394], [0.012, 7.313, 8.813], [5.95, 8.423, 5.364], [5.747, 9.278, 8.431], [7.696, 2.048, 9.97], [3.908, 3.517, 12.071], [7.364, 8.308, 6.209], [4.294, 4.259, 13.583], [2.105, 6.207, 7.78], [-0.067, 4.137, 12.307], [8.967, 1.576, 5.943], [7.126, 3.433, 15.443], [4.511, 8.769, 7.485], [5.752, 8.839, 9.957], [7.072, 8.589, 7.792], [4.584, 9.181, 5.891], [6.479, 3.095, 10.214], [3.474, 7.985, 15.078], [1.116, 0.447, 8.241], [7.348, 6.502, 17.072], [8.209, 4.13, 6.633], [3.106, 8.949, 5.213], [8.585, 2.48, 13.6], [4.267, 0.535, 14.425], [9.553, 9.921, 11.472], [3.375, 9.512, 10.821], [8.014, 2.541, 6.865], [8.266, 6.064, 8.533], [10.356, 10.402, 12.756], [0.682, 6.831, 7.408], [0.907, 7.991, 6.33], [2.595, 1.29, 11.886], [8.063, 9.578, 10.995], [1.533, 2.036, 8.226], [7.987, 2.159, 15.079], [8.243, 2.182, 8.437], [0.969, 6.451, 12.397], [2.145, 10.183, 7.248], [6.48, 2.259, 6.457], [2.103, 10.364, 11.158], [10.131, 0.107, 7.678], [10.202, 5.732, 6.752], [5.147, 4.9, 16.541], [7.892, 6.78, 6.039], [8.597, 5.654, 6.983], [3.987, 2.076, 7.266], [8.492, 9.428, 5.801], [1.408, 5.077, 10.098], [0.407, 5.428, 11.329], [5.188, 1.037, 11.836], [7.518, 0.428, 10.26], [5.31, 1.259, 6.898], [0.48, 10.253, 5.242], [3.745, 2.023, 9.814], [3.064, 2.584, 8.464], [1.205, 0.026, 9.815], [4.656, 7.87, 12.667], [2.675, 5.5, 9.099], [4.419, 7.143, 14.082], [9.622, 2.715, 12.375], [0.194, 1.512, 12.601], [3.657, -0.461, 18.722], [1.911, 8.655, 20.628], [5.85, 4.679, 13.276], [0.198, 3.282, 16.776], [0.137, 1.9, 18.316], [8.91, 8.655, 20.626], [3.693, 8.749, 16.858], [1.708, 5.899, 18.358], [3.661, 8.329, 22.441], [3.594, 5.713, 13.829], [3.683, 3.298, 14.75], [5.337, -0.438, 16.602], [1.907, 0.683, 20.426], [3.668, 3.534, 16.934], [3.64, 4.908, 18.688], [1.927, -0.444, 16.669], [5.41, 3.404, 20.627], [10.362, 7.082, 18.247], [8.911, 3.407, 20.63], [5.154, 9.516, 11.702], [7.193, 4.704, 18.863], [3.66, 0.636, 22.381], [0.159, 5.888, 22.391], [3.662, 9.768, 20.91], [9.354, 4.789, 16.478], [7.161, 5.887, 22.386], [1.912, 3.407, 20.625], [0.237, -0.553, 18.776], [8.918, 2.526, 10.952], [3.667, 2.158, 18.59], [5.221, 0.799, 18.34], [0.163, 3.077, 22.44], [5.885, 7.028, 14.79], [5.41, 7.183, 22.017], [0.159, 9.77, 20.911], [7.071, 5.414, 15.261], [7.159, 3.077, 22.442], [0.138, 4.574, 18.767], [0.16, 8.331, 22.44], [8.908, 0.683, 20.43], [8.487, 6.234, 14.199], [5.582, 5.883, 18.202], [5.186, 1.988, 16.601], [2.173, 7.61, 17.536], [8.875, 5.707, 18.185], [9.04, 0.56, 18.121], [8.91, 7.183, 22.017], [8.912, 5.934, 20.432], [3.662, 5.887, 22.389], [5.41, 1.932, 22.016], [5.408, 0.682, 20.43], [0.16, 0.637, 22.383], [1.935, 0.89, 18.283], [7.158, 8.328, 22.441], [1.864, 4.744, 16.725], [5.408, 5.93, 20.433], [9.01, 1.873, 16.361], [8.91, 1.932, 22.016], [1.909, 7.184, 22.02], [7.189, 9.236, 12.332], [7.141, 0.214, 18.682], [0.161, 4.522, 20.917], [5.411, 8.654, 20.624], [3.661, 4.521, 20.915], [7.161, 0.636, 22.387], [0.375, 8.634, 17.019], [7.161, 4.519, 20.915], [1.909, 5.934, 20.436], [1.91, 1.932, 22.012], [7.162, 9.77, 20.913], [3.66, 3.078, 22.44], [9.029, 9.549, 16.862], [8.211, 8.578, 14.728], [6.984, 0.83, 14.973], [-0.086, 7.709, 15.384], [9.454, 5.936, 10.772], [2.082, 2.155, 16.668], [0.322, 5.646, 14.399], [2.073, 1.44, 14.392], [4.878, 7.643, 17.932], [5.671, 5.105, 10.839]]}, "notes_on_the_results": {"known_limit": "Where our DFT code holds a lanthanide's 4f shell in the core, it uses pslibrary's PAW files with an added f projector. That projector was set by agreement with VASP, so a repeat in VASP isn't wholly independent. "}, "run_times": ["melt and quench of 2 cells with the learned potential PET-MAD, 64 runs (154 atoms): 2,975 to 7,373 s each on 4 vCPUs (AMD EPYC, Intel Xeon).", "r²SCAN relaxation in our DFT code, 128 runs (154 atoms): 126 to 710 s each on 16 vCPUs (AMD EPYC, Intel Xeon).", "HSE06 single point in our DFT code, 4 runs (154 atoms): 412 to 942 s each on 16 vCPUs (AMD EPYC, Intel Xeon)."]}